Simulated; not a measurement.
{"formula": "NaAlO2", "space_group": "P4_12_12", "property": "relaxed structure and formation energy", "method": {"name": "r²SCAN", "program": "dft", "known_error": "On oxides and halides in our tests, it missed measured formation enthalpies by 0.07 eV per atom and volumes by 1% on average. Its competing phases and elements may have used one too. Put on one zero, their energies agreed within 0.13 meV per atom in nine of ten, but about one magnetic run in fifty ended in another state."}, "notes": ["A learned potential took the relaxation's first steps, and DFT finished it. No distortion of lower symmetry was looked for, except any that an order of spins or orbitals brings, so the crystal may be unstable against one.", "The hull is built from a list of measured and predicted phases of these elements, in the same method. Most of those were relaxed by a learned potential and then loosely by DFT, which in a few left the potential's cell as it was.", "The formation energy is relative to bcc Na, fcc Al and O₂ molecules.", "The gap in r²SCAN is typically 20 to 30% too narrow, by our tests."], "structure": {"cell": {"a": 5.308, "c": 7.055}, "sites": [["Na", "4a", 0.2069, 0.2069, 0], ["Al", "4a", 0.8092, 0.8092, 0], ["O", "8b", 0.1336, 0.7702, 0.9523]], "relaxed_in": "r²SCAN", "before_relaxation": {"source": "a calculated one from the Materials Cloud three-dimensional crystals database, as copied in the data set Massive Atomic Diversity", "space_group": "P4_12_12", "cell": {"a": 5.344, "c": 7.077}, "sites": [["Na", "4a", 0.206, 0.206, 0], ["Al", "4a", 0.8085, 0.8085, 0], ["O", "8b", 0.1326, 0.7701, 0.9525]]}}, "values": {"formation_energy_eV_per_atom": -2.81, "energy_above_hull_meV_per_atom": 0, "cohesive_energy_eV_per_atom": 5.4, "band_gap_eV": 4.42, "gap_is_direct": true, "least_direct_gap_eV": 4.42, "density_g_per_cm3": 2.74, "volume_Å3_per_atom": 12.42, "magnetic_order": "none", "dimensions_of_bonding": 3, "is_polar": false, "nearest_neighbours_Å": {"Al–O": 1.76, "Na–O": 2.29}, "neighbours": {"Na": "6 O (2 at 2.29, 2 at 2.37 and 2 at 3.03 Å) and 1 Al at 2.99 Å", "Al": "4 O (2 at 1.76 and 2 at 1.77 Å) [AlO₄ tetrahedron, angles 105 to 114°]", "O": "2 Al at 1.76 and 1.77 Å (134° apart) and 3 Na (1 at 2.29, 1 at 2.37 and 1 at 3.03 Å)"}, "shortest_distances_of_other_pairs_Å": {"Na–Na": 3.22, "Al–Al": 3.25}, "lowest_mixture_of_other_formulas": [{"formula": "Na7Al3O8", "space_group": "P-1", "share_of_atoms": 0.608, "formation_energy_eV_per_atom": -2.373, "structure_is_from": "the Materials Project"}, {"formula": "NaAl11O17", "space_group": "P6_3/mmc", "share_of_atoms": 0.392, "formation_energy_eV_per_atom": -3.226, "structure_is_from": "the Materials Project"}], "energy_above_that_mixture_meV_per_atom": -102}, "measured": ["Measured on NaAlO2 (orthorhombic, Pna21): density 2.754 g/cm³.", "Measured on NaAlO2 (β, Pna21): density 2.74 g/cm³.", "Measured on NaAlO2 (β, Pna21): density 2.693 g/cm³.", "Measured on NaAlO2 (Pna21): formation enthalpy -1130 kJ/mol (298 K, thermochemical tables).", "Measured on NaAlO2 (Pna21): formation enthalpy -273 kcal/mol (298 K).", "Measured on NaAlO2 (Pna21): formation enthalpy -1133 kJ/mol (298 K)."], "notes_on_the_results": {"notes": ["Through its 6 O, Na shares edges with 4 Na and 3 Al, and corners with 4 Na (Na–O–Na 158°) and 6 Al. Through its 4 O, Al shares edges with 3 Na, and corners with 6 Na and 4 Al (Al–O–Al 134°).", "Another structure of this formula, one from the Materials Project in space group Pna2_1, lies 5 meV per atom below the crystal, which counts as a tie, and has nearly the same volume.", "No moments survive from a start with parallel spins.", "The band gap is direct, at Γ."]}, "run_times": {"relaxation_and_ground_state": ["r²SCAN single point, 2 runs (16 atoms): 13 s (54 k-points, spin-polarised) and 14 s (192 k-points) on 4 vCPUs (AMD EPYC).", "r²SCAN relaxation (16 atoms, 54 k-points, 5 steps): 12 s on 4 vCPUs (AMD EPYC).", "r²SCAN single point with band energies, 2 runs (16 atoms, 54 k-points): 8 s (bands at 3 k-points) and 13 s (bands at 39 k-points) on 4 vCPUs (AMD EPYC).", "Together these used 4.0 vCPU-minutes."]}}